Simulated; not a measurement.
{"formula": "VCrAl", "space_group": "I4mm", "property": "relaxed structure and formation energy", "method": {"name": "r²SCAN", "program": "dft", "known_error": "On alloys and other crystals with few anions or none in our tests, it missed measured formation enthalpies by 0.05 eV per atom and volumes by 1.5% on average. Its competing phases and elements may have used any of our builds. Put on one zero, their energies agreed within 0.13 meV per atom in nine of ten, but about one magnetic run in fifty ended in another state."}, "notes": ["A learned potential took the relaxation's first steps, and DFT finished it. No distortion of lower symmetry was looked for, except any that an order of spins or orbitals brings, so the crystal may be unstable against one.", "In our tests the cohesive energies of 22 transition metals missed by 0.4 eV per atom on average, and a compound carries its elements' errors in proportion.", "The formation energy is relative to bcc V, antiferromagnetic bcc Cr and fcc Al.", "Our list of phases has no other structure of this formula, so none was compared.", "r²SCAN puts the magnetic metals Cr, Fe and Co too low in energy beside many of their compounds, so one that has been made can seem unstable, most of all where that element is among its competing phases. In our tests, the formation energies of CoSb, Co₂P, Zr₂Co, HfCo₂, FeGe, FeSi and Cr₃Si lay about 0.1 to 0.2 eV per atom above measured ones, but those of Pt's alloys with Cr or Fe (CrPt₃, FePt, FePt₃ and Fe₃Pt) lay about as far below.", "r²SCAN can choose the wrong magnetic order, or give one to a crystal that really has none."], "caution": "Some of these results are doubtful; see the notes after them.", "values": {"formation_energy_eV_per_atom": -0.216, "energy_above_hull_meV_per_atom": 24, "cohesive_energy_eV_per_atom": 4.13, "band_gap_eV": 0.29, "gap_is_direct": false, "least_direct_gap_eV": 0.33, "density_g_per_cm3": 5.14, "volume_Å3_per_atom": 14.0, "magnetic_order": "ferrimagnetic", "kind_of_order_is_decided_in_this_method": true, "net_moment_μB_per_formula_unit": 0.0, "dimensions_of_bonding": 3, "is_polar": true, "nearest_neighbours_Å": {"V–Cr": 2.52, "Cr–Al": 2.68}, "neighbours": {"V": "5 Cr (4 at 2.52 and 1 at 3.08 Å), 5 Al (4 at 2.71 and 1 at 2.73 Å) and 4 V at 3.13 Å", "Cr": "5 V (4 at 2.52 and 1 at 3.08 Å) and 5 Al (4 at 2.68 and 1 at 2.79 Å)", "Al": "5 Cr (4 at 2.68 and 1 at 2.79 Å), 5 V (4 at 2.71 and 1 at 2.73 Å) and 4 Al at 3.13 Å"}, "shortest_distances_of_other_pairs_Å": {"Cr–Cr": 3.13}, "lowest_mixture_of_other_formulas": [{"formula": "Cr4Al", "space_group": "I4/m", "share_of_atoms": 0.417, "formation_energy_eV_per_atom": -0.113, "structure_is_from": "Alexandria"}, {"formula": "VAl", "space_group": "P2_1/m", "share_of_atoms": 0.417, "formation_energy_eV_per_atom": -0.351, "structure_is_from": "OQMD"}, {"formula": "V3Al", "space_group": "Fm-3m", "share_of_atoms": 0.167, "formation_energy_eV_per_atom": -0.278, "structure_is_from": "our own calculations"}], "energy_above_that_mixture_meV_per_atom": 24}, "structure": {"cell": {"a": 3.125, "c": 8.598}, "sites": [["V", "2a", 0, 0, 0], ["Cr", "2a", 0, 0, 0.358], ["Al", "2a", 0, 0, 0.6826]], "relaxed_in": "r²SCAN", "before_relaxation": {"source": "a calculated one from the Open Quantum Materials Database", "space_group": "I4mm", "cell": {"a": 3.04, "c": 8.615}, "sites": [["V", "2a", 0, 0, 0], ["Cr", "2a", 0, 0, 0.3733], ["Al", "2a", 0, 0, 0.6907]]}}, "notes_on_the_results": {"notes": ["The hull is built from a list of measured and predicted phases of these elements, in the same method. Most of those were relaxed by a learned potential and then loosely by DFT, which in a few left the potential's cell as it was. Where a further search of such a phase's structure and magnetic order ended lower and lowers the hull, that result counts.", "The relaxed crystal is itself among the listed phases, one from OQMD.", "The band gap is indirect, from a point near k = (0.47, 0.46, 0.49) to a point near k = (0.41, 0.41, 0). Both edges of the gap belong to the spin of the positive moments. The least direct gap within one spin lies at a point near k = (0.42, 0.42, 0). Here k is in the reciprocal axes of the conventional cell.", "Calculated moments can open a gap as narrow as this crystal's in one that is really a metal, as r²SCAN's do in TaSe₂, though a real gap may also be wider."]}, "run_times": {"relaxation_and_ground_state": ["The learned potential PET-OMat, first guess at the structure, which DFT may not use (3 atoms): 7 s on 4 vCPUs (AMD EPYC).", "r²SCAN single point, 4 runs (spin-polarised): from 15 s (3 atoms, 243 k-points) to 3.6 min (12 atoms, 128 k-points, light settings) on 4 vCPUs (AMD EPYC), summing to 7.0 min.", "r²SCAN relaxation (3 atoms, 864 k-points, spin-polarised, 7 steps): 16 s on 4 vCPUs (AMD EPYC).", "r²SCAN single point, 17 runs: from 4 s (3 atoms, 400 k-points, light settings) to 22 s (6 atoms, 288 k-points, spin-polarised, light settings) on 4 vCPUs (AMD EPYC), summing to 2.8 min.", "r²SCAN single point with band energies, 3 runs (3 atoms, 864 k-points, spin-polarised): from 10 s (bands at 51 k-points) to 16 s (bands at 288 k-points) on 4 vCPUs (AMD EPYC), summing to 36 s.", "Together these used 43 vCPU-minutes."]}}